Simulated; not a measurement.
{"formula": "EuAu2", "space_group": "Imma", "property": "magnetic ground state among collinear orders", "method": {"name": "r²SCAN", "program": "dft", "known_error": "On compounds whose moments are Eu's in our tests, it told rightly whether a magnet has a net moment or is an antiferromagnet in 40 of 65, gave a net moment to 25 of the 51 antiferromagnets, and gave moments to all 6 that have no magnetic order. Its competing phases and elements may have used one too. Put on one zero, their energies agreed within 0.13 meV per atom in nine of ten, but about one magnetic run in fifty ended in another state."}, "notes": ["The moments are spins alone, and a site's is that within a sphere whose radius is about 0.4 of its atom's shortest bond.", "The values with spin–orbit coupling rest on a further run, with no atom moved and the spins started along c. All the others leave it out.", "The polarisation is averaged over about 0.1 eV.", "Eu's filled 4f levels lie too high, and can add states of one spin at the Fermi level, so the polarisation may be far too large.", "r²SCAN puts Eu's filled 4f levels too high, which narrows the gap of a compound of divalent Eu or closes it, and its volume can be 5% too small.", "r²SCAN can choose the wrong magnetic order in a metal."], "caution": "Some of these results are doubtful; see the notes after them.", "structure": {"cell": {"a": 4.72, "b": 7.283, "c": 8.223}, "sites": [["Eu", "4e", 0, 0.25, 0.0361], ["Au", "8h", 0, 0.0397, 0.6636]], "relaxed_in": "r²SCAN", "starting_structure": "a calculated one from the Materials Project"}, "values": {"magnetic_order": "ferromagnetic", "kind_of_order_is_decided_in_this_method": true, "net_moment_μB_per_formula_unit": 7.04, "magnetisation_T": 1.16, "site_moments_μB": {"Eu": 6.83}, "spin_polarisation_at_fermi_level_percent": 37, "with_spin_orbit": {"sizes_of_spin_moments_μB": {"Eu": 6.78}, "net_spin_moment_μB_per_formula_unit": 6.99}, "without_it_on_the_same_k_points": {"sizes_of_spin_moments_μB": {"Eu": 6.83}, "net_spin_moment_μB_per_formula_unit": 7.03}, "list_of_orders": [{"order": "parallel spins", "energy_meV_per_magnetic_atom": 0}, {"order": "spins opposed in 1/4 of the Eu–Eu pairs at 3.68 Å and half at 4.24 Å", "energy_meV_per_magnetic_atom": 7.6}, {"order": "spins opposed in half of the Eu–Eu pairs at 3.68 Å and half at 4.24 Å", "energy_meV_per_magnetic_atom": 7.7}, {"order": "spins opposed in none of the Eu–Eu pairs at 3.68 Å and half at 4.24 Å", "energy_meV_per_magnetic_atom": 7.9}, {"order": "spins opposed in all of the Eu–Eu pairs at 3.68 Å and half at 4.24 Å", "energy_meV_per_magnetic_atom": 9.3}]}, "ground_state": {"method": "r²SCAN", "program": "dft", "energy_above_hull_meV_per_atom": 0}, "notes_on_the_results": {"notes": ["By their coarse meshes of k-points, the list's energies can be several meV off.", "This is the lowest state found from ten collinear starts. The list's distances and energies, per Eu, are from rougher runs with fewer k-points, on the structure relaxed from parallel spins. With the two compared states relaxed and with the full k-points, the best other state lies 7.2 meV per Eu higher. The list leaves out further states, from +8.1 up.", "Spin–orbit coupling takes the ground state's density of states at the Fermi level from 0.42 to 0.59 per eV per atom. So large a change may come from a sharp peak, and is then unreliable."]}}